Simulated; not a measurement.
{"formula": "NpIr2P2", "space_group": "P4/nmm", "property": "relaxed structure and formation energy", "method": {"name": "r²SCAN", "program": "dft", "known_error": "On compounds of Pa to Cm in our tests, with or without rVV10, it missed over 50 measured formation enthalpies by 0.07 to 0.08 eV per atom and 147 volumes by 2.2% on average."}, "notes": ["A learned potential took the relaxation's first steps, and DFT finished it. No distortion of lower symmetry was looked for, except any that an order of spins or orbitals brings, so the crystal may be unstable against one.", "The values with spin–orbit coupling rest on a further run, with no atom moved and the spins started along c. All the others leave it out. With Pa to Cm we haven't tested the coupling's effect on the formation energy against measurement, and it can differ much between functionals and between programs.", "The hull is built from a list of measured and predicted phases of these elements, in the same method. Most of those were relaxed by a learned potential and then loosely by DFT, which in a few left the potential's cell as it was.", "In our tests the cohesive energies of 22 transition metals missed by 0.4 eV per atom on average, and a compound carries its elements' errors in proportion.", "In our tests the cohesive energies of Th to Cm missed by up to 1 eV per atom.", "The states at the Fermi level are averaged over about 0.1 eV.", "A label such as Ir1 counts that element's sites, in the structure's order.", "Our list of phases has no other structure of this formula, so none was compared.", "A partly filled 5f shell has several states in r²SCAN, and a calculation can end in one that is up to 0.1 eV per atom above the lowest, with another gap and another ranking of the magnetic orders. In our tests, r²SCAN's volumes for metals with moments on uranium, plutonium or americium ran from 6% too small to 15% too large.", "The moments on neptunium are the spins alone, without the orbital moment, which opposes the spin and is usually as large or larger. The real moments on neptunium, and their order, may be quite different, and in many such metals they vanish.", "Neptunium has no stable isotope, so this crystal is radioactive.", "DFT can miss strong correlation in the 5f bands of neptunium, so the real states at the Fermi level may be quite different.", "r²SCAN can give a metal moments that are too large, or that the real one lacks, and can choose the wrong order."], "values": {"formation_energy_eV_per_atom": -0.995, "energy_above_hull_meV_per_atom": 0, "cohesive_energy_eV_per_atom": 6.07, "band_gap_eV": 0.0, "states_at_fermi_level_per_eV_per_atom": 0.32, "unenhanced_sommerfeld_coefficient_mJ_per_K2_per_mol_of_atoms": 0.75, "density_g_per_cm3": 13.9, "volume_Å3_per_atom": 16.33, "magnetic_order": "antiferromagnetic", "kind_of_order_is_decided_in_this_method": true, "net_moment_μB_per_formula_unit": 0.0, "formation_energy_with_spin_orbit_eV_per_atom": -0.96, "band_gap_with_spin_orbit_eV": 0.0, "states_at_fermi_level_with_spin_orbit_per_eV_per_atom": 0.38, "dimensions_of_bonding": 3, "is_polar": false, "nearest_neighbours_Å": {"Ir–P": 2.33, "Np–P": 3.11}, "neighbours": {"Np": "8 P (4 at 3.11 and 4 at 3.13 Å) and 8 Ir (4 at 3.17 and 4 at 3.21 Å) [1 more P at 3.81 Å]", "Ir1": "4 P at 2.46 Å, 4 Ir at 2.92 Å and 4 Np at 3.21 Å [IrP₄ tetrahedron, angles 107 to 114°]", "Ir2": "5 P (4 at 2.33 and 1 at 2.35 Å) and 4 Np at 3.17 Å [distorted IrP₅ square pyramid]", "P1": "4 Ir at 2.33 Å and 4 Np at 3.11 Å", "P2": "5 Ir (1 at 2.35 and 4 at 2.46 Å) and 4 Np at 3.13 Å"}, "lowest_mixture_of_other_formulas": [{"formula": "NpIrP", "space_group": "I4_1md", "share_of_atoms": 0.45, "formation_energy_eV_per_atom": -1.187, "structure_is_from": "our own calculations"}, {"formula": "IrP2", "space_group": "P2_1/c", "share_of_atoms": 0.3, "formation_energy_eV_per_atom": -0.829, "structure_is_from": "the Materials Project"}, {"formula": "NpIr3P", "space_group": "I4mm", "share_of_atoms": 0.25, "formation_energy_eV_per_atom": -0.827, "structure_is_by_analogy": true}], "energy_above_that_mixture_meV_per_atom": -6}, "structure": {"origin_choice": 2, "cell": {"a": 4.13, "c": 9.572}, "sites": [["Np", "2c", 0.25, 0.25, 0.2572], ["Ir", "2a", 0.75, 0.25, 0], ["Ir", "2c", 0.25, 0.25, 0.6137], ["P", "2b", 0.75, 0.25, 0.5], ["P", "2c", 0.25, 0.25, 0.8595]], "relaxed_in": "r²SCAN", "before_relaxation": {"source": "a calculated one from the Alexandria database", "space_group": "P4/nmm", "origin_choice": 2, "cell": {"a": 4.122, "c": 9.621}, "sites": [["Np", "2c", 0.25, 0.25, 0.258], ["Ir", "2a", 0.75, 0.25, 0], ["Ir", "2c", 0.25, 0.25, 0.6155], ["P", "2b", 0.75, 0.25, 0.5], ["P", "2c", 0.25, 0.25, 0.859]]}}, "notes_on_the_results": {"notes": ["Through its 8 P, Np shares faces with 4 Np and 5 Ir, edges with 4 Np and 4 Ir, and corners with 4 Np and 12 Ir. Through its 4 P, Ir1 shares edges with 4 Np and 4 Ir, and corners with 8 Np and 8 Ir (Ir–P–Ir 114 to 123°). Through its 5 P, Ir2 shares faces with 5 Np, edges with 4 Ir, and corners with 4 Np and 8 Ir (Ir–P–Ir 123 to 124°).", "The formation energy is relative to α-Np, fcc Ir and black P (measured enthalpies usually start from red P or else from white P, which lies higher).", "The relaxed crystal is itself among the listed phases, one from Alexandria."]}, "run_times": {"relaxation_and_ground_state": ["The learned potential PET-OMat, first guess at the structure, which DFT may not use (10 atoms): 12 s on 4 vCPUs (AMD EPYC).", "r²SCAN single point, 10 runs (spin-polarised): from 14 s (10 atoms, 64 k-points) to 4.6 min (20 atoms, 128 k-points, light settings) on 4 vCPUs, summing to 15 min.", "r²SCAN single point (10 atoms, 576 k-points, spin-polarised): 15 s on 16 vCPUs (AMD EPYC).", "r²SCAN single point (20 atoms, 280 k-points, spin-polarised): 11 s on one H100 GPU.", "r²SCAN relaxation (10 atoms, 256 k-points, spin-polarised, 6 steps): 3.2 min on 4 vCPUs (Intel Xeon 6975P-C).", "r²SCAN relaxation (20 atoms, 128 k-points, spin-polarised, 6 steps): 22 s on one H100 GPU.", "r²SCAN relaxation (20 atoms, 280 k-points, spin-polarised, 6 steps): 2.9 min on 16 vCPUs (AMD EPYC).", "r²SCAN single point with band energies (20 atoms, 280 k-points, bands at 143 k-points, spin-polarised): 60 s on 16 vCPUs (AMD EPYC 9R45).", "r²SCAN single point with density of states (20 atoms, 75 k-points, 600-point k-mesh for the density of states, spin-polarised): 50 s on 16 vCPUs (AMD EPYC).", "r²SCAN+SOC single point with density of states (20 atoms, 75 k-points, 600-point k-mesh for the density of states): 8.1 min on 16 vCPUs (AMD EPYC).", "Together these used 4.7 vCPU-hours and 33 s of an H100."]}}